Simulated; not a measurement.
{"material": "amorphous SiO₂/largely crystalline HfO₂ with an oxide layer of Sm", "family": "dipole layers between amorphous silica and largely crystalline hafnia", "design": {"dopant": "Sm", "codopant": null, "share": 50}, "added_cations_1e14_per_cm2": {"Sm": 7.26}, "method": "Learned potentials made this structure. NEP89 quenched the two films, and PET-MAD relaxed them, and then, with every mass set to 25 u, melted the middle of the stack at 5000 K, held it at 3200 K for 4.5 ps, cooled it to 1400 K in 9 ps and then to 100 K, and relaxed it. r²SCAN in our DFT code at 500 eV (PAW, Γ point, dipole correction) then relaxed it for up to 12 steps, towards 0.12 eV/Å. Atoms tagged 0 stayed where the potentials put them, and those tagged 2 moved as one body. The undoped stacks' and crystalline oxides' values were calculated beforehand in our DFT code, with the same PAW files. A threshold shift is the vacuum step of a blank, which is the same stack with a layer of HfO₂, less this stack's. The learned potential is poor for open 4f shells, so it melted Y in place of Sm, and only the DFT relaxation tells the two apart. There Sm is trivalent, with its 4f electrons held in the core, so their levels are left out of the gap.", "check_against_measurements": "This method missed its check: for six elements, differences between mean shifts were 0.32 V off, where 0.25 was allowed and predicting no change gives 0.44. That supports a large change's direction, and not its size. The other quantities are unchecked. No measured shift was compared for Sm.", "limits": "There is no silicon channel, gate metal or fixed charge, and the layer was put at the interface by hand. The potentials have no explicit long-range electrostatics. PET-MAD's energies favour large dipoles more than r²SCAN's do, so it probably exaggerates differences between layers. The slab's free faces can set its gap. The melt's height is fixed by an assumed volume for each oxide, which the added thickness mostly repeats.", "note": "This is one small glass. Its step scatters from glass to glass by 0.6 to 1.2 V, depending on the layer, so only the mean of many is a prediction. A state's shares are as our DFT code divides it among the atoms, and another division would give other shares.", "caution": "Some of these results are doubtful; see the notes after them.", "zero_of_the_shifts": "The blank only adds HfO₂ to HfO₂, which should shift nothing, yet its vacuum step lies 0.26 ± 0.05 V from that of the stack with no layer, for an unknown cause. So the zero of these shifts is unsure by about that much, and those from the blank were mostly more negative than the measured ones.", "threshold_shift_of_all_cells_V": {"mean": -0.612, "standard_error": 0.08, "cells": 127, "mean_from_the_stack_with_no_layer": -0.344}, "r2SCAN": {"vacuum_step_hafnia_less_silica_eV": -0.562, "slab_gap_eV": 4.226, "highest_filled_state_shares": {"O": 0.94, "Si": 0.0, "Hf": 0.03, "Sm": 0.03}, "lowest_empty_state_shares": {"O": 0.59, "Si": 0.04, "Hf": 0.17, "Sm": 0.2}, "threshold_shift_V": -0.789, "largest_force_left_eV_per_angstrom": 0.088, "dopants": {"Sm": {"effective_coordination_number": 5.42, "oxygen_bond_angstrom": 2.336, "share_of_its_oxygens_on_Si": 0.32, "share_of_its_oxygens_on_Hf": 0.57}}, "Si_O_Si_bridges": 44, "oxygens_on_one_Si": 8, "O_O_bonds": 0}, "structure_from_the_learned_potentials": {"cell_angstrom": [10.5, 10.5, 29.0], "elements": "O O O O Si O O Si O Si O Si O O O O O Si Si O O Si Si Si O Si O O O Si O O O Si Si O O O Si O Si O O Si O Si O O Si O O O O O Si O O O O O O Si O Si Si O O O Si O O Si O O Hf O O O O O Hf O Hf Hf O O O Hf Hf O Hf Hf O O Hf Hf O O O O O O O O O Hf O O Hf Hf O O O O O O O Hf O O O Hf Hf Hf O Hf Hf O O O Hf O O O Hf O O O Hf O Hf O Hf O O O Sm O O O Sm O Sm O O Sm Sm O O Sm O Sm Sm O", "tags": "11101010110011101010101001111111010100000111000000000001100111001111000111221212221211212222211111112212122121221211212111211122221221122111212211111111111111111111", "positions_angstrom": [[1.916, 6.771, 9.678], [7.8, 8.154, 9.812], [10.155, 3.929, 9.73], [5.884, 2.443, 5.505], [2.697, 1.06, 11.627], [0.564, 1.267, 5.42], [6.226, 1.554, 12.529], [8.22, 1.629, 8.305], [9.078, 6.071, 9.064], [3.216, 5.941, 10.191], [4.979, 0.571, 7.271], [3.121, 4.092, 7.688], [6.589, 9.54, 11.712], [0.549, 8.962, 9.827], [10.152, 5.952, 13.879], [8.508, 2.124, 5.266], [9.241, 9.835, 11.394], [9.2, 8.319, 5.882], [1.704, 8.245, 8.992], [8.0, 7.351, 5.276], [5.632, 0.768, 9.944], [5.835, 0.018, 8.524], [7.972, 8.783, 11.306], [1.862, 1.843, 8.782], [3.276, 1.653, 5.636], [4.412, 8.017, 8.942], [8.462, 1.937, 9.877], [3.369, 4.75, 9.137], [10.293, 5.803, 11.434], [9.905, 6.903, 12.604], [7.887, 4.726, 11.014], [0.455, 8.155, 12.424], [7.012, 6.582, 7.553], [9.258, 5.13, 10.325], [3.934, 6.487, 6.175], [3.142, 8.984, 9.235], [9.583, 1.3, 7.502], [5.411, 6.386, 5.481], [4.66, 1.943, 6.455], [0.157, 7.94, 5.233], [6.974, 6.236, 5.952], [2.421, 2.158, 12.832], [2.883, 1.72, 10.092], [9.918, 2.478, 10.422], [1.915, 0.639, 7.691], [9.534, 1.0, 5.898], [1.792, 3.168, 7.82], [2.84, 7.321, 5.316], [8.152, 7.243, 8.514], [7.395, 0.229, 8.117], [2.162, 9.77, 5.43], [4.149, 7.168, 7.617], [7.429, 4.682, 5.634], [3.195, 5.057, 6.4], [1.643, 8.293, 5.813], [1.439, 0.005, 11.776], [4.518, 6.932, 10.146], [9.048, 9.944, 5.631], [7.467, 2.858, 7.547], [8.416, 7.554, 12.32], [3.132, 5.332, 11.701], [5.667, 0.412, 11.55], [4.41, 3.12, 7.544], [1.981, 0.748, 6.045], [3.908, 5.658, 13.18], [0.512, 1.578, 9.66], [5.666, 8.939, 8.677], [3.615, 10.357, 15.022], [7.337, 3.072, 5.939], [9.196, 7.953, 7.485], [1.437, 8.235, 7.41], [0.325, 9.413, 11.37], [4.143, 2.532, 16.06], [0.401, 8.644, 20.117], [2.156, 0.514, 23.339], [0.404, 6.912, 23.763], [0.86, 3.502, 15.161], [2.16, 9.76, 21.755], [5.661, 3.486, 18.124], [5.657, 9.768, 21.751], [9.156, 0.515, 23.337], [5.657, 7.241, 21.952], [9.099, 9.933, 19.582], [5.656, 0.518, 23.336], [7.62, 5.745, 16.504], [3.874, 8.676, 20.116], [5.656, 1.991, 21.946], [7.437, 2.118, 18.261], [7.408, 8.354, 22.235], [7.407, 4.472, 23.708], [5.656, 5.767, 23.34], [0.408, 3.1, 22.237], [3.908, 4.471, 23.712], [0.455, 3.358, 20.075], [4.28, 8.462, 14.893], [0.386, 2.131, 18.404], [6.035, 9.103, 15.339], [7.522, 5.876, 19.506], [5.38, 6.067, 17.944], [2.177, 3.677, 17.996], [0.407, 4.47, 23.708], [9.157, 7.236, 21.942], [0.484, 0.668, 19.779], [7.41, 6.914, 23.762], [9.211, 0.987, 18.057], [7.408, 3.104, 22.234], [2.157, 7.233, 21.949], [7.386, 8.683, 20.048], [3.906, 8.352, 22.239], [9.113, 4.684, 19.683], [7.407, 9.722, 23.71], [0.405, 9.72, 23.706], [7.452, 3.346, 20.047], [2.157, 1.983, 21.947], [7.369, 0.644, 19.712], [3.788, 0.708, 19.596], [3.905, 6.913, 23.767], [5.667, 4.86, 19.604], [9.158, 1.986, 21.947], [2.106, 8.754, 18.11], [3.851, 3.394, 20.008], [2.197, 4.823, 19.695], [3.906, 3.104, 22.237], [3.916, 7.41, 18.405], [0.214, 5.919, 19.63], [2.147, 10.004, 19.664], [2.156, 5.764, 23.34], [5.656, 4.519, 21.753], [3.906, 1.663, 23.763], [3.908, 9.722, 23.712], [3.888, 2.249, 18.223], [7.406, 1.665, 23.76], [9.154, 9.764, 21.752], [9.248, 8.527, 18.076], [5.64, 10.026, 19.593], [9.158, 4.513, 21.751], [0.407, 1.661, 23.766], [7.13, 2.3, 16.271], [0.495, 7.464, 18.31], [5.607, 0.915, 17.898], [9.156, 5.766, 23.334], [2.244, 6.235, 18.239], [0.408, 8.35, 22.234], [2.159, 4.512, 21.756], [4.215, 7.236, 13.319], [5.487, 8.73, 18.092], [2.075, 5.297, 16.237], [5.202, 4.731, 13.498], [2.013, 1.237, 17.508], [3.944, 5.954, 19.991], [1.022, 4.064, 12.951], [4.071, 0.203, 11.918], [5.705, 0.734, 15.658], [0.191, 6.275, 16.686], [9.282, 3.574, 17.968], [9.333, 4.794, 15.636], [2.384, 1.678, 15.187], [7.74, 4.028, 14.392], [3.595, 7.214, 16.248], [6.121, 4.317, 15.864], [2.693, 5.176, 14.141], [6.933, 3.626, 12.528], [7.257, 7.393, 17.877], [10.03, 2.697, 12.006]]}, "structure_after_r2SCAN": {"cell_angstrom": [10.5, 10.5, 29.0], "elements": "O O O O Si O O Si O Si O Si O O O O O Si Si O O Si Si Si O Si O O O Si O O O Si Si O O O Si O Si O O Si O Si O O Si O O O O O Si O O O O O O Si O Si Si O O O Si O O Si O O Hf O O O O O Hf O Hf Hf O O O Hf Hf O Hf Hf O O Hf Hf O O O O O O O O O Hf O O Hf Hf O O O O O O O Hf O O O Hf Hf Hf O Hf Hf O O O Hf O O O Hf O O O Hf O Hf O Hf O O O Sm O O O Sm O Sm O O Sm Sm O O Sm O Sm Sm O", "tags": "11101010110011101010101001111111010100000111000000000001100111001111000111221212221211212222211111112212122121221211212111211122221221122111212211111111111111111111", "positions_angstrom": [[1.789, 6.779, 9.583], [7.782, 8.063, 9.852], [10.25, 3.94, 9.823], [5.884, 2.443, 5.505], [2.654, 1.016, 11.552], [0.564, 1.267, 5.42], [6.05, 1.317, 12.681], [8.22, 1.629, 8.305], [9.194, 6.092, 8.942], [3.077, 5.97, 10.112], [4.979, 0.571, 7.271], [3.121, 4.092, 7.688], [6.486, 9.405, 11.692], [0.467, 9.015, 9.771], [10.317, 6.062, 13.879], [8.508, 2.124, 5.266], [9.143, 9.831, 11.367], [9.2, 8.319, 5.882], [1.642, 8.285, 8.979], [8.0, 7.351, 5.276], [5.669, 0.757, 9.979], [5.835, 0.018, 8.524], [7.916, 8.728, 11.335], [1.862, 1.843, 8.782], [3.276, 1.653, 5.636], [4.363, 8.026, 8.947], [8.437, 1.978, 9.862], [3.354, 4.755, 9.124], [10.155, 5.843, 11.425], [9.898, 6.951, 12.607], [7.813, 4.767, 10.688], [0.428, 8.195, 12.349], [7.012, 6.582, 7.553], [9.259, 5.161, 10.219], [3.934, 6.487, 6.175], [3.091, 8.991, 9.24], [9.583, 1.3, 7.502], [5.411, 6.386, 5.481], [4.66, 1.943, 6.455], [0.157, 7.94, 5.233], [6.974, 6.236, 5.952], [2.404, 2.17, 12.665], [2.908, 1.682, 10.035], [9.905, 2.463, 10.421], [1.915, 0.639, 7.691], [9.534, 1.0, 5.898], [1.792, 3.168, 7.82], [2.84, 7.321, 5.316], [8.152, 7.243, 8.514], [7.395, 0.229, 8.117], [2.162, 9.77, 5.43], [4.149, 7.168, 7.617], [7.429, 4.682, 5.634], [3.195, 5.057, 6.4], [1.643, 8.293, 5.813], [1.35, 0.029, 11.724], [4.399, 6.931, 10.144], [9.048, 9.944, 5.631], [7.467, 2.858, 7.547], [8.388, 7.575, 12.411], [2.807, 5.375, 11.59], [5.569, 0.268, 11.558], [4.41, 3.12, 7.544], [1.981, 0.748, 6.045], [3.778, 5.641, 12.935], [0.503, 1.582, 9.647], [5.632, 8.946, 8.716], [3.517, 10.447, 14.668], [7.337, 3.072, 5.939], [9.196, 7.953, 7.485], [1.437, 8.235, 7.41], [0.238, 9.448, 11.314], [3.908, 2.599, 15.774], [0.074, 9.067, 19.738], [1.83, 0.946, 22.951], [0.078, 7.345, 23.375], [0.587, 3.536, 14.935], [1.834, 10.193, 21.366], [5.355, 3.848, 17.75], [5.331, 10.2, 21.363], [8.829, 0.948, 22.949], [5.331, 7.673, 21.564], [8.784, 10.336, 19.214], [5.33, 0.95, 22.947], [7.158, 5.979, 15.91], [3.528, 9.068, 19.722], [5.33, 2.423, 21.557], [7.142, 2.517, 17.97], [7.081, 8.787, 21.847], [7.081, 4.905, 23.32], [5.33, 6.2, 22.952], [0.082, 3.533, 21.849], [3.582, 4.904, 23.323], [0.145, 3.771, 19.705], [4.154, 8.575, 14.545], [0.094, 2.501, 18.115], [5.929, 9.095, 15.138], [7.233, 6.292, 18.975], [5.024, 6.444, 17.523], [1.844, 3.992, 17.619], [0.08, 4.903, 23.32], [8.831, 7.668, 21.554], [0.152, 1.074, 19.484], [7.084, 7.347, 23.374], [8.918, 1.366, 17.695], [7.081, 3.537, 21.846], [1.83, 7.666, 21.561], [7.063, 9.101, 19.67], [3.579, 8.785, 21.851], [8.802, 5.148, 19.314], [7.081, 10.155, 23.322], [0.079, 10.152, 23.317], [7.124, 3.803, 19.679], [1.83, 2.416, 21.559], [7.092, 1.072, 19.413], [3.56, 1.083, 19.303], [3.578, 7.346, 23.379], [5.379, 5.292, 19.182], [8.832, 2.419, 21.559], [1.753, 9.118, 17.722], [3.541, 3.795, 19.63], [1.886, 5.198, 19.312], [3.58, 3.536, 21.848], [3.57, 7.788, 18.034], [-0.072, 6.331, 19.39], [1.851, 10.431, 19.234], [1.83, 6.196, 22.952], [5.33, 4.951, 21.365], [3.58, 2.096, 23.375], [3.582, 10.154, 23.324], [3.658, 2.568, 17.932], [7.079, 2.097, 23.372], [8.828, 10.196, 21.364], [8.937, 8.976, 17.684], [5.377, 10.371, 19.231], [8.831, 4.945, 21.363], [0.08, 2.094, 23.378], [6.953, 2.693, 15.937], [0.124, 7.847, 18.018], [5.404, 1.273, 17.589], [8.83, 6.199, 22.946], [1.869, 6.613, 17.87], [0.081, 8.782, 21.846], [1.833, 4.945, 21.368], [4.106, 7.206, 13.076], [5.111, 9.122, 17.691], [1.576, 5.67, 15.864], [5.058, 4.684, 12.929], [1.768, 1.446, 17.404], [3.626, 6.347, 19.593], [0.932, 4.081, 12.766], [3.962, 0.039, 11.791], [5.598, 0.91, 15.276], [-0.424, 6.544, 16.564], [8.958, 3.916, 17.676], [8.919, 4.748, 15.431], [2.092, 1.679, 15.038], [7.506, 4.162, 13.875], [3.209, 7.543, 15.866], [5.653, 4.512, 15.35], [2.788, 5.068, 14.069], [6.777, 3.47, 12.07], [6.943, 7.805, 17.144], [9.896, 2.576, 12.002]]}, "notes_on_the_results": {"known_limit": "Where our DFT code holds a lanthanide's 4f shell in the core, it uses pslibrary's PAW files with an added f projector. That projector was set by agreement with VASP, so a repeat in VASP isn't wholly independent. "}, "run_times": ["melt and quench of 2 cells with the learned potential PET-MAD, 64 runs (164 atoms): 2,172 to 5,386 s each on 4 vCPUs (AMD EPYC, Intel Xeon).", "r²SCAN relaxation in our DFT code, 128 runs (164 atoms): 154 to 1,190 s each on 16 vCPUs (AMD EPYC, Intel Xeon).", "HSE06 single point in our DFT code, 4 runs (164 atoms): 457 to 624 s each on 16 vCPUs (AMD EPYC)."]}